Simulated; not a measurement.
{"formula": "YB2C", "space_group": "Pbam", "property": "Seebeck coefficient against doping and temperature", "of": {"carriers": "electrons"}, "method": {"name": "Boltzmann equation at a constant relaxation time, on r²SCAN's bands with spin–orbit coupling", "program": "The DFT code and BoltzTraP2 26.3.1", "known_error": "In our tests on six undoped semimetals at 300 K, it had the wrong sign in four, and missed the measured coefficients by 9 to 177 μV/K. In later tests with the DFT code on ScAs and WSi₂, whose bands overlap by over 1 eV, it had the right signs, and missed their small coefficients by up to 7 μV/K. Our only test on a doped crystal whose bands overlap by over 0.1 eV in r²SCAN was Cu₃SbSe₄, which is really a semiconductor, and there it missed measured coefficients by up to 340 μV/K."}, "notes": ["Each mass is that of one parabolic band with as many electrons and the same conductivity or Seebeck coefficient. Those are of the electrons alone, and count the undoped crystal's own among them.", "The values without an axis are for grains of all orientations side by side.", "While one sign of carrier conducts, the coefficient depends on how the relaxation time changes with energy, and not on its length. The second set of values has scattering in proportion to the density of states, which in doped crystals missed measurements by more, nearly always falling short, and sometimes had the wrong sign. Among undoped semimetals it had the measured sign in CoSi, NbP, NbAs, TaAs and ScAs, but on r²SCAN's bands not in Fe₂VAl.", "Doping only moves the Fermi level in the static crystal's bands, which is crude at 10²¹ per cm³. Phonon drag and polarons are left out, and whether the crystal can be so doped or so heated isn't calculated."], "caution": "Some of these results are doubtful; see the notes after them.", "values": {"seebeck_coefficient_microvolt_per_K": null}, "structure": {"cell": {"a": 6.728, "b": 6.84, "c": 3.74}, "sites": [["Y", "4g", 0.1877, 0.1931, 0], ["B", "4h", 0.0971, 0.9056, 0.5], ["B", "4h", 0.152, 0.4672, 0.5], ["C", "4h", 0.0418, 0.6773, 0.5]], "relaxed_in": "r²SCAN", "starting_structure": "a calculated one from the Materials Cloud three-dimensional crystals database, as copied in the data set Massive Atomic Diversity"}, "ground_state": {"method": "r²SCAN", "program": "dft", "energy_above_hull_meV_per_atom": 0, "magnetic_order": "none"}, "notes_on_the_results": {"notes": ["The interpolation misses further points by about 17 meV, which is more than our check allows. So the figures are only a guide, and aren't counted as this crystal's values.", "The undoped crystal's own electrons and holes change the coefficient by 10 μV/K or more up to 10²¹ per cm³ at 300 K, up to 10²¹ at 600 K and up to 10²¹ at 900 K, and the second set's often at heavier doping and lower temperature too. Those values hang on the overlap, and on giving electrons and holes the same relaxation time. r²SCAN can close a real gap.", "The bands have an overlap of 1.37 eV, against an overlap of 1.34 eV without spin–orbit coupling. A narrow gap or an overlap can change much with the method, and these results with it.", "Within 0.3 eV of their bottom, the conduction bands have minima at a point near k = (0, 0.27, 0.5) (2 valleys). Here k is in the reciprocal axes of the conventional cell. Valleys with a barrier of under 15 meV between them count as one.", "BoltzTraP2 interpolated the bands from 808 k-points that symmetry leaves distinct, and misses further points in and around the overlap by about 17 meV.", "If the real crystal has a gap, even HSE06 may leave it too narrow or closed, since the structure was relaxed without one, which can move the bonds that set it.", "The undoped values hang on the overlap, and the coefficient above all on the assumption that electrons and holes have the same relaxation time. At 600 and 900 K the two sets disagree even in its sign, so the bands alone don't settle it.", "The highest power factor is sought among the dopings of 10¹⁷ to 10²¹ per cm³ that give the coefficient the carriers' own sign, and leave the Fermi level within 0.5 eV of the overlap. At 300, 600 and 900 K it is still rising at one of those limits. At 300, 600 and 900 K its coefficient is under 100 μV/K in size, so the carriers' own conduction of heat would leave a poor thermoelectric."]}, "run_times": {"this_property": ["r²SCAN+SOC single point with band energies, 4 runs (16 atoms, 300 k-points): from 20 s (bands at 52 k-points) to 36 s (bands at 252 k-points) on 16 vCPUs (AMD EPYC), summing to 2.1 min.", "BoltzTraP2, band interpolation and Boltzmann transport (16 atoms, 11 bands, 808 irreducible k-points): 24 s on 4 vCPUs (Intel Xeon).", "BoltzTraP2, band interpolation and search for valleys (16 atoms, 11 bands, 808 irreducible k-points): 21 s on 4 vCPUs (Intel Xeon).", "Together these used 37 vCPU-minutes."]}}